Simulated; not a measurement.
{"layers_of": "C", "formula": "C", "series": "Only the coverage changes.", "face": "NiSi₂(111)", "about": "Part of a network of reactions for the thermal atomic layer deposition of NiSi2 on itself. The slab was cut from the crystal at rev-vdW-DF2's lattice (a = 5.437 Å), and is 10.9 Å thick, with its lowest 50% of atoms held and Si outermost. In rev-vdW-DF2 it had the lowest surface energy of 18 endings of 9 low-index faces that aren't polar, each in its smallest cell, at chemical potentials midway between those of the film's equilibria with its two neighbouring solids. In rev-vdW-DF2's tests of this slab with Cl, CO and an adatom, a finer k-mesh than the energies' moved an energy of adsorption by up to 0.02 eV (2.5%), a wider cell (where the site was the same) by 0.009 eV (1.1%), and more held layers by 0.01 eV (1.2%), where the percentages are of those energies' mean size.", "method": "Plane-wave PAW DFT in our DFT code. rev-vdW-DF2 made the structures and vibrations, from starts that learned potentials proposed, and r²SCAN+rVV10, optB88-vdW and RPBE are single points on those structures. optB88-vdW is close kin to rev-vdW-DF2, so their agreement shows little. RPBE has no dispersion, so it binds large fragments too weakly, to the slab and to each other. A star marks what is adsorbed. Energies are electronic, with no zero-point energy unless they say so. PET-MAD ran with D3 dispersion. The slab is Ni36Si72, with its lowest 54 atoms held, in a cell of 1.15 nm² by 25 Å, with a dipole correction. Its k-mesh is 2×2 shifted for structures and 3×3 shifted for energies, which are extrapolated from a Gaussian smearing of 0.2 eV. Each energy had a search for lower electronic states. rev-vdW-DF2's also tested for a magnet, and the other methods have spin only where it found one. Each layer is the lowest that was found with every copy whole and touching the slab, and with no atom of the slab over about 1.8 Å from its site. It has to repeat with the cell, so an order that doesn't fit is missed. Copies may not come within bonding distance, of about 1.25 single bonds, except by metal, Si or B atoms, or as bare P. Nothing here tests a layer against breaking up, or against a compound of the film.", "known_errors": ["Against 9 binding energies of H, O and small molecules on Ru, Rh and Ir, derived from measurements, the mean absolute error was 0.33 eV (29% of the mean size) in rev-vdW-DF2, 0.49 (43%) in r²SCAN+rVV10, 0.33 (29%) in optB88-vdW and 0.29 (25%) in RPBE. In rev-vdW-DF2, all of them were too strong. RPBE's error is mostly that of NH₃ and two alkanes, which it binds too weakly or not at all. In rev-vdW-DF2, 7 differences between them of over 0.2 eV (0.61 on average) were 25% off, and 100% had the right sign. So rev-vdW-DF2 missed our pass mark (0.2 eV and 25%, with differences under 50% off and 85% right in sign). Trends between faces are barely tested. No measured case had a halogen, a precursor or a large ligand, or was on Mo or a compound.", "Against the 7 densest layers seen in vacuum on Ru and Rh, the mean absolute error was 0.10 of a layer (17% of the mean size) in rev-vdW-DF2, 0.14 (23%) in r²SCAN+rVV10, 0.10 (17%) in optB88-vdW and 0.08 (14%) in RPBE. Ours end where one more molecule binds by under 30 kT, partly at assumed temperatures, and Cl's and Br's were 56% and 31% too dense in rev-vdW-DF2, though slow sticking may limit the measured ones. Against 2 measured falls of binding with coverage on Ru, the mean absolute error was 0.18 eV (41% of the mean size) in rev-vdW-DF2, 0.15 (34%) in r²SCAN+rVV10, 0.18 (40%) in optB88-vdW and 0.07 (16%) in RPBE. So rev-vdW-DF2 met our pass mark (20% in the layers, and 0.2 eV and 50% in the falls). No measured case was of a large ligand, or on Mo or a compound.", "For 42 random fragments and faces, a search twice as long from another seed differed by 0.010 eV a copy on average over 216 counts (4% of their mean change with coverage), and 0.24 at worst, where no atom of the slab had moved by over 0.8 Å. Where one had, it was 0.037 eV a copy on average over 69 counts (11% of their mean change with coverage), and 0.23 at worst.", "In 54 random cases with no spin in the narrower cells, VASP's r²SCAN+rVV10 gave the changes in a copy's mean energy with coverage within 0.011 eV of this program's on average (2.4% of their mean size), and 0.05 eV at worst."], "search": "At each count the learned potential PET-MAD began 64 to 128 relaxations, of ordered and random arrangements and of changes to the lowest. Another learned potential also ranked the lowest, with short anneals. DFT relaxed up to 4 of each count, and a lower one may exist.", "reaction": "CH4(g) → C* + 2 H2(g)", "how_to_read": "A further copy's energy is the mean for those added since the row before. Structures have z from the clean slab's highest atom. Only the last listed copy vibrates, with everything else still, and it needn't be a typical one.", "clean_face_in_rev-vdW-DF2": {"sides_Å": [[11.53, 0.0], [-5.77, 9.99]], "repeats_of_its_smallest_cell": 9, "work_function_eV": 4.74, "highest_atoms_Å": "Si 0.06 2.19 -1.44; Si -1.87 5.52 -1.44; Si -3.79 8.85 -1.44; Si 3.90 2.19 -1.44; Si 1.98 5.52 -1.44; Si 0.06 8.85 -1.44; Si 7.75 2.19 -1.44; Si 5.82 5.52 -1.44; Si 3.90 8.85 -1.44; Ni 1.98 1.08 -0.72; Ni 0.06 4.41 -0.73; Ni -1.87 7.74 -0.72; Ni 5.82 1.08 -0.72; Ni 3.90 4.41 -0.72; Ni 1.98 7.74 -0.72; Ni 9.67 1.08 -0.72; Ni 7.75 4.41 -0.72; Ni 5.82 7.74 -0.72; Si 5.82 9.96 0.00; Si 9.67 3.30 0.00; Si 7.75 6.63 0.00; Si -1.87 9.96 0.00; Si 1.98 3.30 0.00; Si 0.06 6.63 0.00; Si 1.98 9.96 0.00; Si 5.82 3.30 0.00; Si 3.90 6.63 0.00"}, "layers": [{"copies": 1, "per_nm²": 0.9, "each_further_copy_eV": {"rev-vdW-DF2": 3.18, "r²SCAN+rVV10": 3.69, "optB88-vdW": 3.05, "RPBE": 3.34, "range": "0.64 eV, 19% of their mean size (0.64 eV without RPBE)", "signs": "agree"}, "in_rev-vdW-DF2": {"copies_by_their_bonds": {"C to 1 Ni and 3 Si": 1}, "bonds_to_the_slab_Å": {"C–Ni": "2.03", "C–Si": "1.96 to 1.97"}, "mean_bader_charge_e": -1.91, "work_function_eV": 4.9, "largest_move_of_a_slab_atom_Å": 0.49, "the_last_copy's_wavenumbers_cm-1": "494 501 504", "structure_Å": "C 7.73 4.42 0.81"}}, {"copies": 4, "per_nm²": 3.5, "mean_of_all_copies_eV": {"rev-vdW-DF2": 2.94, "r²SCAN+rVV10": 3.36, "optB88-vdW": 2.81, "RPBE": 3.21}, "in_rev-vdW-DF2": {"copies_by_their_bonds": {"C to 1 Ni and 3 Si": 4}, "bonds_to_the_slab_Å": {"C–Ni": "1.92 to 2.04", "C–Si": "1.89 to 1.98"}, "to_the_nearest_other_copy_Å": "3.18 to 3.30", "mean_bader_charge_e": -2.11, "work_function_eV": 4.86, "largest_move_of_a_slab_atom_Å": 0.94, "the_last_copy's_wavenumbers_cm-1": "485 534 662", "structure_Å": "C 2.02 8.11 0.98; C 6.13 1.00 0.94; C 0.91 5.31 -0.03; C 9.44 0.94 0.91"}}, {"copies": 6, "per_nm²": 5.2, "mean_of_all_copies_eV": {"rev-vdW-DF2": 2.69, "r²SCAN+rVV10": 2.99, "optB88-vdW": 2.57, "RPBE": 3.0}, "in_rev-vdW-DF2": {"copies_by_their_bonds": {"C to 1 Ni and 3 Si": 5, "C to 2 Ni and 3 Si": 1}, "bonds_to_the_slab_Å": {"C–Ni": "1.92 to 2.15", "C–Si": "1.84 to 2.03"}, "to_the_nearest_other_copy_Å": "3.00 to 3.16", "copies_under_a_slab_atom": 1, "mean_bader_charge_e": -2.2, "work_function_eV": 4.68, "largest_move_of_a_slab_atom_Å": 1.52, "the_last_copy_is_bonded": "C to 1 Ni and 3 Si", "the_last_copy's_wavenumbers_cm-1": "440 608 774", "structure_Å": "C -3.77 9.87 0.59; C 7.65 1.44 0.26; C -2.31 7.12 1.08; C 5.26 -0.36 0.19; C 6.01 7.20 1.09; C 7.39 4.36 1.07"}}, {"copies": 9, "per_nm²": 7.8, "mean_of_all_copies_eV": {"rev-vdW-DF2": 2.41, "r²SCAN+rVV10": 2.66, "optB88-vdW": 2.34, "RPBE": 2.77}, "in_rev-vdW-DF2": {"copies_by_their_bonds": {"C to 1 Ni and 3 Si": 9}, "bonds_to_the_slab_Å": {"C–Ni": "1.96 to 2.12", "C–Si": "1.82 to 1.96"}, "to_the_nearest_other_copy_Å": "2.91 to 3.21", "copies_under_a_slab_atom": 4, "mean_bader_charge_e": -2.27, "work_function_eV": 4.62, "largest_move_of_a_slab_atom_Å": 1.22, "the_last_copy's_wavenumbers_cm-1": "338 656 793", "structure_Å": "C 5.48 7.44 1.06; C -3.23 7.05 -0.41; C 3.69 4.68 1.12; C 0.38 4.88 0.85; C 2.21 7.53 1.05; C 9.84 -0.07 -0.12; C 1.93 2.51 -0.41; C 6.74 4.57 0.50; C 6.96 0.26 -0.38"}}, {"copies": 10, "per_nm²": 8.7, "mean_of_all_copies_eV": {"rev-vdW-DF2": 2.41, "r²SCAN+rVV10": 2.66, "optB88-vdW": 2.33, "RPBE": 2.74}, "in_rev-vdW-DF2": {"copies_by_their_bonds": {"C to 1 Ni and 3 Si": 8, "C to 2 Ni and 3 Si": 2}, "bonds_to_the_slab_Å": {"C–Ni": "1.99 to 2.26", "C–Si": "1.83 to 2.02"}, "to_the_nearest_other_copy_Å": "2.75 to 3.27", "copies_under_a_slab_atom": 4, "mean_bader_charge_e": -2.22, "work_function_eV": 4.78, "largest_move_of_a_slab_atom_Å": 1.61, "the_last_copy_is_bonded": "C to 2 Ni and 3 Si", "the_last_copy's_wavenumbers_cm-1": "366 504 624", "structure_Å": "C 1.97 8.16 1.16; C 5.76 0.73 1.05; C -1.31 3.63 -0.51; C 0.54 1.25 0.06; C 7.23 3.50 0.00; C 5.25 8.36 0.93; C 1.54 3.75 -0.52; C 9.08 1.05 1.16; C 3.62 5.76 -0.05; C -3.10 8.74 0.33"}}, {"copies": 11, "per_nm²": 9.5, "mean_of_all_copies_eV": {"rev-vdW-DF2": 2.42, "r²SCAN+rVV10": 2.66, "optB88-vdW": 2.35, "RPBE": 2.76}, "in_rev-vdW-DF2": {"copies_by_their_bonds": {"C to 1 Ni and 3 Si": 9, "C to 2 Ni and 3 Si": 2}, "bonds_to_the_slab_Å": {"C–Ni": "1.93 to 2.32", "C–Si": "1.79 to 2.05"}, "to_the_nearest_other_copy_Å": "2.74 to 3.16", "copies_under_a_slab_atom": 5, "mean_bader_charge_e": -2.28, "work_function_eV": 4.4, "largest_move_of_a_slab_atom_Å": 1.55, "the_last_copy_is_bonded": "C to 1 Ni and 3 Si", "the_last_copy's_wavenumbers_cm-1": "429 634 678", "structure_Å": "C 1.69 7.99 1.04; C 5.67 0.49 1.21; C -1.95 3.32 -0.54; C 0.48 1.43 0.23; C 6.79 3.42 0.87; C 4.68 8.66 0.09; C 1.12 3.98 -0.57; C 8.85 0.98 1.14; C 3.57 6.05 -0.57; C 3.60 2.57 0.42; C -1.65 7.74 1.04"}}, {"copies": 12, "per_nm²": 10.4, "mean_of_all_copies_eV": {"rev-vdW-DF2": 2.47, "r²SCAN+rVV10": 2.7, "optB88-vdW": 2.41, "RPBE": 2.83}, "in_rev-vdW-DF2": {"copies_by_their_bonds": {"C to 1 Ni and 3 Si": 9, "C to 2 Ni and 3 Si": 2, "C to 3 Ni and 2 Si": 1}, "bonds_to_the_slab_Å": {"C–Ni": "1.87 to 2.22", "C–Si": "1.80 to 2.13"}, "to_the_nearest_other_copy_Å": "2.77 to 3.17", "copies_under_a_slab_atom": 4, "mean_bader_charge_e": -2.19, "work_function_eV": 4.54, "largest_move_of_a_slab_atom_Å": 1.56, "the_last_copy_is_bonded": "C to 2 Ni and 3 Si", "the_last_copy's_wavenumbers_cm-1": "316 428 770", "structure_Å": "C 0.74 1.45 0.21; C 5.96 0.67 1.29; C 1.51 3.98 -0.62; C -1.28 7.94 1.09; C 5.09 8.54 0.12; C 8.29 6.19 -0.28; C 7.11 3.38 0.44; C 1.96 8.11 1.16; C -1.41 3.65 -0.47; C 9.20 1.04 1.18; C 3.61 6.06 -0.60; C 3.76 2.57 0.47"}}], "denser_layers": "With 13 copies PET-MAD's relaxations left no such layer: two copies came within bonding distance (59 starts); one of the slab's atoms left its site (5 starts). DFT didn't try that count. So the last row is where the search ended, and a real layer may saturate before or after it.", "unevenness": "In rev-vdW-DF2 these counts lie above patches of a thinner and a denser layer: 4 (2.14 eV a cell), 6 (1.68 eV a cell). Either the copies gather into islands, or the denser layer rebuilds the face, or the cell or the search missed a lower arrangement.", "doubts": ["Some of these results are doubtful; see the notes after them."], "notes_on_the_results": {"doubts": ["With 4, 6, 9, 10, 11, 12 in the cell, atoms of the slab move by up to 1.6 Å, which the listed structures don't show. So those energies include a lifting of atoms or a rebuilding of the face, which wasn't searched for itself. They can lie several eV a cell above the lowest, so no further copy's energy is listed between such a row and the next."]}, "run_times": ["a search for a fragment's layers with the learned potential PET-MAD (126 atoms): 6,086 s on 16 vCPUs (AMD EPYC).", "anneals by molecular dynamics, and relaxations with a learned potential, and not DFT, 7 runs (109 to 120 atoms): 36 to 89 s each on one shared H100.", "relaxations with a learned potential, and not DFT, 7 runs (109 to 120 atoms): 1 to 2 s each on one shared H100.", "rev-vdW-DF2 relaxation of a slab in our DFT code, 27 runs (108 to 120 atoms): 33 to 240 s each on 16 vCPUs (AMD EPYC).", "rev-vdW-DF2 single point on a slab in our DFT code, with a search for lower electronic states, 9 runs (108 to 120 atoms): 17 to 555 s each on 16 vCPUs (AMD EPYC).", "r²SCAN+rVV10 single point on a slab in our DFT code, with a search for lower electronic states, 8 runs (108 to 120 atoms): 141 to 266 s each on 16 vCPUs (AMD EPYC).", "optB88-vdW single point on a slab in our DFT code, with a search for lower electronic states, 8 runs (108 to 120 atoms): 29 to 90 s each on 16 vCPUs (AMD EPYC).", "RPBE single point on a slab in our DFT code, with a search for lower electronic states, 8 runs (108 to 120 atoms): 36 to 66 s each on 16 vCPUs (AMD EPYC).", "rev-vdW-DF2 force constants of an adsorbate by finite differences in our DFT code, 7 runs (109 to 120 atoms): 118 to 185 s each on 16 vCPUs (AMD EPYC)."]}